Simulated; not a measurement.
{"formula": "ZrFe3Co3Ga6", "space_group": "P-1", "property": "plasma frequency and Fermi velocity", "method": {"name": "r²SCAN", "program": "The DFT code and BoltzTraP2 26.3.1", "known_error": "In our tests on 28 metals, its plasma frequencies missed the measured ones by 13% in the median and were mostly too high, most of all in the magnets Fe and FeSn, at 1.7 and 2.6 times the measured."}, "notes": ["BoltzTraP2 interpolated the bands from 6242 irreducible k-points. The sums over the Fermi surface are at 300 K, without spin–orbit coupling. The plasma frequency is Drude's, unscreened. All electrons are taken to have one mean free path λ, which isn't calculated. Correlations that make electrons heavier are left out.", "These are the figures of the magnetic order that is given, and can change much with that order.", "The remaining notes are on the crystal's structure and ground state.", "r²SCAN puts the magnetic metals Cr, Fe and Co too low in energy beside many of their compounds, so one that has been made can seem unstable, most of all where that element is among its competing phases.", "r²SCAN can give a metal moments that are too large, or that the real one lacks, and can choose the wrong order."], "caution": "The crystal's structure or ground state is in some doubt; see the notes after the results.", "structure": {"cell": {"a": 4.976, "b": 6.463, "c": 6.462, "alpha": 80.62, "beta": 67.33, "gamma": 67.47}, "sites": [["Zr", "1a", 0, 0, 0], ["Fe", "1c", 0, 0.5, 0], ["Fe", "1e", 0.5, 0.5, 0], ["Fe", "1f", 0.5, 0, 0.5], ["Co", "1b", 0, 0, 0.5], ["Co", "2i", 0.4977, 0.2426, 0.7591], ["Ga", "2i", 0.0013, 0.6612, 0.3432], ["Ga", "2i", 0.3207, 0.1787, 0.1797], ["Ga", "2i", 0.3421, 0.6581, 0.6569]], "relaxed_in": "r²SCAN", "starting_structure": "a calculated one from the Materials Project"}, "values": {"plasma_frequency_eV": 2.05, "rms_fermi_velocity_1e5_m_per_s": 2.0, "resistivity_times_mean_free_path_1e-16_ohm_m2": 26.2, "lowest_plasma_frequency_eV": 1.82, "highest_plasma_frequency_eV": 2.18, "resistivity_times_mean_free_path_along_best_axis_1e-16_ohm_m2": 22.7, "resistivity_times_mean_free_path_along_worst_axis_1e-16_ohm_m2": 30.6}, "ground_state": {"method": "r²SCAN", "program": "dft", "energy_above_hull_meV_per_atom": 36, "magnetic_order": "antiferromagnetic", "kind_of_order_is_decided_in_this_method": false}, "notes_on_the_results": {"notes": ["The plasma frequency is 2.18 eV at 18° from [1−1−1], 2.12 at 18° from [01−1] and 1.82 at 5° from a, with a root mean square of 2.05. On their own k-mesh, these sums have 0.55 states per eV and atom at the Fermi level.", "The resistivity times λ is 22.7 × 10⁻¹⁶ Ω m² along [1−1−1], 26.4 at 14° from [11−1] and 30.6 at 17° from a, with a harmonic mean of 26.2.", "The remaining notes are on the crystal's structure and ground state.", "The magnetic order is undecided, since the lowest states are too close to rank with confidence."]}, "run_times": {"this_property": ["r²SCAN single point with band energies, 35 runs (26 atoms, 270 k-points, spin-polarised): from 2.4 min (bands at 328 k-points) to 5.4 min (bands at 320 k-points) on 16 vCPUs (AMD EPYC), summing to 2.5 h.", "BoltzTraP2, band interpolation and Boltzmann transport, 4 runs (26 atoms): from 4 s (20 bands, 110 irreducible k-points) to 24 s (22 bands, 2,179 irreducible k-points) on 4 vCPUs (AMD EPYC), summing to 38 s.", "BoltzTraP2, band interpolation and Boltzmann transport (26 atoms, 22 bands, 6,242 irreducible k-points): 2.2 min on 32 vCPUs (AMD EPYC).", "Together these used 41 vCPU-hours."]}}